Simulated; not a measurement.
{"formula": "La2Co2Zn2C", "space_group": "C2/m", "property": "orbital make-up of the electronic states", "method": {"name": "r²SCAN, with Löwdin's projections of the states", "program": "our DFT code", "known_error": "In our tests on 61 crystals, our DFT code and VASP agreed within 0.05 eV on a centre and 1 point on a share nine times in ten, but another choice of orbitals often changes a share by 10 to 60% of itself, and typically moves a centre by 0.1 eV, or by 0.3 for an early metal's d and 0.7 for a metal's p."}, "notes": ["Our DFT code projects the states on free atoms' orbitals, made orthogonal by Löwdin's method, and our own script averages over energy, so counts and shares are approximate.", "A shell's centre is the mean energy of the middle 80% of its filled states, over all its element's atoms, and its marks are the means around their 10% and 90% points. Its count includes its share of the bonds, so a formally empty shell has one too.", "In our tests against measurement (in arXiv:1505.05245 and arXiv:2007.11150), r²SCAN put the d states of Zn and Cd 1.6 to 3.2 eV too high.", "Energies are from the Fermi level, and states are counted down to −12 eV, or −17 for La 5d, Zn 3d and C 2p. A shell may have gaps between its marks, so its centre is a mean and needn't be a level. Weight in a distant band can pull a mark far out, and the centre too.", "Densities of states are of both spins, and are converged to about 5%, except beside narrow peaks and in dips. Those at the Fermi level are averaged over about 0.1 eV, so beside a steep edge they take in its tail.", "The rest of the states lies in shells that aren't named, such as most elements' outer s, or in no orbital, as between the atoms. Most metals' empty p shells aren't projected on, so their neighbours' counts and shares take in part of that weight.", "The d shell of La is wide enough to take in part of the neighbours' states, so its weight in the filled states and at the Fermi level can be too high.", "The f shell of La is empty in the free atom, so its count is mixed in from other states, and its weight in the filled states and at the Fermi level depends much on the projection.", "The remaining notes are on the crystal's structure and ground state.", "r²SCAN puts the magnetic metals Cr, Fe and Co too low in energy beside many of their compounds, so one that has been made can seem unstable, most of all where that element is among its competing phases.", "r²SCAN can give a metal moments that are too large, or that the real one lacks, and can choose the wrong order."], "values": {"filled_shells": {"La 5d": {"electrons_per_atom": 2.4, "centre_eV": -2.2, "lower_mark_eV": -6.4, "upper_mark_eV": -0.3}, "La 4f": {"electrons_per_atom": 0.2, "centre_eV": -1.66, "lower_mark_eV": -5.0, "upper_mark_eV": -0.3}, "Co 3d": {"electrons_per_atom": 7.9, "centre_eV": -1.93, "lower_mark_eV": -4.1, "upper_mark_eV": -0.7}, "Zn 3d": {"electrons_per_atom": 9.9, "centre_eV": -7.04, "lower_mark_eV": -7.1, "upper_mark_eV": -6.9}, "C 2p": {"electrons_per_atom": 3.2, "centre_eV": -3.63, "lower_mark_eV": -5.2, "upper_mark_eV": -1.1}}, "states_at_the_fermi_level_per_eV_per_atom": 0.51, "mean_states_per_eV_per_atom_in_ranges_from_the_fermi_level": {"−1.5 to 0 eV": 0.95, "−0.3 to 0 eV": 0.59, "0 to 0.3 eV": 0.53, "0 to 1.5 eV": 0.71}, "shares_at_the_fermi_level_percent": {"La 5d": 34, "Co 3d": 33, "C 2p": 7, "La 4f": 3, "Zn 3d": 1, "the rest": 22}, "states_at_the_fermi_level_per_eV_per_atom_of_its_element": {"La 5d": 0.6, "La 4f": 0.06, "Co 3d": 0.59, "Zn 3d": 0.013, "C 2p": 0.24}}, "structure": {"cell": {"a": 11.238, "b": 4.163, "c": 7.34, "beta": 130.79}, "sites": [["La", "4i", 0.4509, 0, 0.1885], ["Co", "4i", 0.1878, 0, 0.2876], ["Zn", "4i", 0.1719, 0, 0.6085], ["C", "2a", 0, 0, 0]], "relaxed_in": "r²SCAN", "starting_structure": "a calculated one from the Alexandria database"}, "ground_state": {"method": "r²SCAN", "program": "our DFT code", "energy_above_hull_meV_per_atom": 77, "magnetic_order": "antiferromagnetic"}, "notes_on_the_results": {"notes": ["Within 1.5 eV of the Fermi level the density of states, per eV and atom and averaged over about 0.1 eV, is highest (1.32) at −0.90 eV. It stays above half of that from −2.38 to −0.23 eV, which reaches beyond those 1.5 eV. Within 1.5 eV of the Fermi level it is lowest (0.50) at +0.35 eV."]}, "run_times": {"this_property": ["Our DFT code, r²SCAN single point with density of states (14 atoms, 324 k-points, 1,734-point k-mesh for the density of states, spin-polarised): 3.0 min on 16 vCPUs (AMD EPYC)."]}}